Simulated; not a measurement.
{"formula": "K2Ga2As2O", "space_group": "C2/m", "property": "spin–orbit splittings at the band edges", "method": {"name": "r²SCAN with spin–orbit coupling", "program": "dft", "known_error": "In our tests on 11 semiconductors with no atom heavier than tellurium, r²SCAN's split-off energies were typically 5% under the measured ones (in Carrier and Wei, arXiv:cond-mat/0403409), while its gaps are usually too narrow, and its spin splittings have had only one test against measurement (Sakano et al., arXiv:1205.3005)."}, "notes": ["The bands, and so the gap, were made self-consistent with spin–orbit coupling, with no atom moved.", "The crystal has an inversion, which with time reversal keeps every level twofold, so no band's spins are split.", "Coordinates of k are in the reciprocal axes of the conventional cell.", "The remaining notes are on the crystal's structure and ground state.", "The gap in r²SCAN is typically 20 to 30% too narrow, by our tests."], "structure": {"cell": {"a": 12.035, "b": 3.997, "c": 7.67, "beta": 120.58}, "sites": [["K", "4i", 0.4469, 0, 0.691], ["Ga", "4i", 0.1721, 0, 0.0616], ["As", "4i", 0.1988, 0, 0.7514], ["O", "2a", 0, 0, 0]], "relaxed_in": "r²SCAN", "starting_structure": "a calculated one from the Alexandria database"}, "values": {"r²SCAN_gap_without_the_coupling_eV": 1.34, "r²SCAN_gap_with_the_coupling_eV": 1.28, "valence_top_at": "Γ", "conduction_bottom_at": "near k = (1.08, 0, −0.25)", "valence_spin_splitting_meV": 0, "valence_spin_splitting_coefficient_α_eV_Å": 0, "conduction_spin_splitting_meV": 0, "conduction_spin_splitting_coefficient_α_eV_Å": 0}, "ground_state": {"method": "r²SCAN", "program": "dft", "energy_above_hull_meV_per_atom": 6, "magnetic_order": "none"}, "notes_on_the_results": {"notes": ["Without the coupling, neither edge is a threefold level that lies clear of the other bands, so no split-off energy is given."]}, "run_times": {"this_property": ["r²SCAN+SOC single point with band energies (7 atoms, 60 k-points, with a search for the band edges over many further k-points): 9 s on 16 vCPUs (AMD EPYC)."]}}